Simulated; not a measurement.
{"material": "amorphous Dy₀.₉Hf₀.₁O₁.₅₅ on GaP", "family": "amorphous insulators on silicon, germanium and other cubic channels", "design": {"channel": "GaP", "host": "Dy", "guest": "Hf", "share": 0.1, "nitrogen": 0}, "what": "one cell of amorphous Dy₀.₉Hf₀.₁O₁.₅₅", "formula": "Dy34Hf4O59", "method": "Quenched from the melt with the learned potential PET-MAD, which also gave the vibrations, and relaxed with its cell in r²SCAN (our DFT code). The gap with vibrations is from one snapshot, so its difference from the gap at rest is noisy. A gap is at Γ. It passes over one filled level for every 20 anions, and up to as many empty ones that are spread over fewer than ten atoms. The optical permittivity is from r²SCAN in VASP.", "check_against_measurements": {"summary": "This method failed its check, against internal photoemission from one group on 12 channels and photoemission from seven groups on silicon. Between channels, a change in the insulator's conduction edge over the channel's valence edge was 0.68 eV off (root mean square), where 0.5 was allowed and predicting no change gives 0.70. A change of insulator was 0.69 eV off for electrons, against 0.64, and 0.87 for holes, against 0.92. Without silica, both were about twice as far off as predicting no change. Against internal photoemission, the conduction edges of insulators other than silica lay 0.5 eV too low on silicon, on average, and 0.5 eV too high on germanium. Barriers for holes were 0.7 eV too high on average, and Al₂O₃'s and HfO₂'s on silicon 0.9 to 2.3 eV too high. Nine of the alloy channels weren't compared, SiGe among them. The channel's gap, which the barrier for electrons subtracts, is unchecked, as are the density, the permittivity and the bonds.", "properties": {}}, "known_limit": "Where our DFT code holds a lanthanide's 4f shell in the core, it uses pslibrary's PAW files with an added f projector. That projector was set by agreement with VASP, so a repeat in VASP isn't wholly independent.", "caveats": ["The learned potential treated Dy as Y. DFT has Dy with its 4f shell in the core, so the edges leave out any 4f levels.", "By our own rule, a cell is partly crystallised if its cations' strongest Bragg peak is over half a perfect crystal's. Glassy ones have 0.15 to 0.4 of it, and some lie between.", "The hybrid's gaps of these glasses can miss those of real films by about 2 eV either way. Silica's is 9.9 eV against a measured 8.9 (Afanas'ev and Stesmans, 2000)."], "quench_ps": 14.1, "partly_crystallised": false, "density_g_cm3": 8.055, "optical_permittivity_zz": 3.762, "gap_ev": {"r2scan": 3.833, "hse06": 4.818, "dielectric_dependent_pbe0": 5.69, "dielectric_dependent_pbe0_with_vibrations": 5.549}, "cations": {"Dy": {"anions_around": 5.941, "median_bond_angstrom": 2.281}, "Hf": {"anions_around": 5.25, "median_bond_angstrom": 2.061}}, "largest_force_left_ev_angstrom": 0.021, "structure_from_learned_potential": {"lattice_angstrom": [[11.365, 0.0, 0.0], [0.0, 11.365, 0.0], [0.0, 0.0, 11.365]], "sites_fractional": [["O", 0.774, 0.5833, 0.8917], ["Dy", 0.1611, 0.8809, 0.1012], ["O", 0.2783, 0.0157, 0.017], ["O", 0.8235, 0.2893, 0.535], ["Dy", 0.4098, 0.2395, 0.8816], ["O", 0.7041, 0.1002, 0.6564], ["O", 0.8666, 0.6037, 0.5433], ["Dy", 0.6925, 0.4473, 0.1836], ["O", 0.6999, 0.484, 0.6814], ["O", 0.2843, 0.3372, 0.7376], ["O", 0.501, 0.552, 0.0269], ["O", 0.757, 0.8035, 0.0926], ["O", 0.2886, 0.1604, 0.4851], ["O", 0.7062, 0.3546, 0.0015], ["Dy", 0.1925, 0.1878, 0.0847], ["Dy", 0.6613, 0.2918, 0.6471], ["O", 0.9536, 0.4618, 0.7829], ["O", 0.4686, 0.5703, 0.7674], ["Dy", 0.2267, 0.1623, 0.6753], ["Hf", 0.9287, 0.1499, 0.2549], ["O", 0.4566, 0.825, 0.9941], ["O", 0.0436, 0.1085, 0.3984], ["Dy", 0.563, 0.7192, 0.123], ["Dy", 0.1479, 0.3884, 0.8797], ["Dy", 0.0645, 0.6865, 0.885], ["O", 0.5752, 0.1108, 0.251], ["O", 0.5724, 0.912, 0.4713], ["O", 0.3015, 0.3541, 0.0068], ["O", 0.5498, 0.9168, 0.7414], ["O", 0.2085, 0.5596, 0.2119], ["O", 0.2083, 0.5712, 0.7977], ["O", 0.7468, 0.4425, 0.3776], ["Dy", 0.5053, 0.039, 0.5907], ["Dy", 0.8978, 0.1126, 0.5566], ["O", 0.0422, 0.0649, 0.1393], ["Hf", 0.8375, 0.5842, 0.7259], ["Dy", 0.0551, 0.4594, 0.1753], ["O", 0.3257, 0.9128, 0.5178], ["O", 0.5332, 0.8671, 0.2399], ["Dy", 0.3599, 0.653, 0.9079], ["Dy", 0.3758, 0.4739, 0.1776], ["O", 0.8969, 0.9406, 0.6482], ["O", 0.8056, 0.0364, 0.1679], ["O", 0.5276, 0.3605, 0.2565], ["O", 0.808, 0.0952, 0.3836], ["Dy", 0.4435, 0.9964, 0.129], ["Dy", 0.7373, 0.9456, 0.7628], ["O", 0.5468, 0.2222, 0.5006], ["O", 0.2148, 0.7572, 0.9719], ["O", 0.5259, 0.6629, 0.5084], ["Dy", 0.6875, 0.9472, 0.3242], ["Dy", 0.37, 0.939, 0.8517], ["Dy", 0.6061, 0.4816, 0.8711], ["O", 0.3955, 0.1032, 0.7454], ["O", 0.4353, 0.6433, 0.2524], ["Dy", 0.0376, 0.0449, 0.8342], ["O", 0.188, 0.9657, 0.7474], ["Dy", 0.8655, 0.6885, 0.2269], ["Dy", 0.6939, 0.1632, 0.0568], ["O", 0.9942, 0.7131, 0.7031], ["Dy", 0.2031, 0.9889, 0.3899], ["O", 0.9888, 0.8216, 0.17], ["Dy", 0.54, 0.7301, 0.6805], ["Dy", 0.6934, 0.6158, 0.444], ["O", 0.2673, 0.6583, 0.5137], ["Dy", 0.9326, 0.4417, 0.4641], ["Dy", 0.4303, 0.7817, 0.3894], ["Hf", 0.9123, 0.7882, 0.5575], ["Dy", 0.6932, 0.2546, 0.3722], ["Dy", 0.1565, 0.2789, 0.4066], ["Dy", 0.4232, 0.2121, 0.3326], ["O", 0.3081, 0.0784, 0.246], ["O", 0.2424, 0.836, 0.2775], ["O", 0.7888, 0.2613, 0.2029], ["O", 0.3566, 0.7751, 0.7524], ["Dy", 0.2078, 0.8075, 0.6317], ["O", 0.5174, 0.1147, 0.995], ["O", 0.8671, 0.5163, 0.1344], ["Dy", 0.8843, 0.431, 0.9637], ["O", 0.6824, 0.6305, 0.2514], ["O", 0.0694, 0.8267, 0.4823], ["O", 0.9938, 0.5805, 0.3317], ["O", 0.0354, 0.31, 0.0415], ["Dy", 0.1605, 0.6741, 0.3545], ["O", 0.5604, 0.3108, 0.8046], ["O", 0.0571, 0.5341, 0.9919], ["O", 0.1317, 0.4224, 0.5242], ["O", 0.2654, 0.3165, 0.2569], ["Hf", 0.8797, 0.9192, 0.0601], ["O", 0.9947, 0.3172, 0.3081], ["O", 0.0346, 0.1581, 0.6769], ["Dy", 0.2824, 0.5041, 0.6374], ["O", 0.8144, 0.0331, 0.9247], ["O", 0.1674, 0.1831, 0.8831], ["O", 0.8066, 0.7894, 0.4036], ["O", 0.7441, 0.751, 0.6843], ["O", 0.0077, 0.8791, 0.9389]]}, "structure_after_r2scan": {"lattice_angstrom": [[11.372, -0.018, -0.294], [-0.018, 11.455, -0.125], [-0.294, -0.125, 11.377]], "sites_fractional": [["O", 0.756, 0.5708, 0.8948], ["Dy", 0.1529, 0.8644, 0.1018], ["O", 0.2534, 0.9982, 0.0099], ["O", 0.826, 0.2983, 0.5417], ["Dy", 0.407, 0.2436, 0.8813], ["O", 0.7323, 0.1197, 0.679], ["O", 0.8542, 0.6149, 0.5503], ["Dy", 0.701, 0.4336, 0.1758], ["O", 0.6754, 0.4851, 0.674], ["O", 0.278, 0.3389, 0.7412], ["O", 0.4911, 0.554, 0.0202], ["O", 0.7485, 0.7898, 0.0898], ["O", 0.3013, 0.159, 0.4822], ["O", 0.7044, 0.343, 0.9966], ["Dy", 0.2073, 0.1831, 0.0991], ["Dy", 0.658, 0.2878, 0.6491], ["O", 0.9427, 0.5027, 0.7791], ["O", 0.452, 0.5743, 0.7597], ["Dy", 0.2177, 0.1705, 0.6692], ["Hf", 0.9378, 0.1499, 0.2738], ["O", 0.451, 0.8272, 0.9907], ["O", 0.0535, 0.1256, 0.4344], ["Dy", 0.5643, 0.7138, 0.1189], ["Dy", 0.1601, 0.3831, 0.8957], ["Dy", 0.0579, 0.6657, 0.8676], ["O", 0.5867, 0.1064, 0.2309], ["O", 0.5695, 0.9376, 0.456], ["O", 0.3135, 0.3651, 0.0145], ["O", 0.5384, 0.9271, 0.7209], ["O", 0.2116, 0.5341, 0.2375], ["O", 0.2045, 0.5639, 0.8066], ["O", 0.7587, 0.4444, 0.3732], ["Dy", 0.4708, 0.0446, 0.5714], ["Dy", 0.8993, 0.1206, 0.578], ["O", 0.0804, 0.0741, 0.1995], ["Hf", 0.7992, 0.5923, 0.7235], ["Dy", 0.0515, 0.4503, 0.1763], ["O", 0.3268, 0.9164, 0.5082], ["O", 0.542, 0.8651, 0.2329], ["Dy", 0.3544, 0.6648, 0.9095], ["Dy", 0.3817, 0.4721, 0.1792], ["O", 0.8679, 0.9308, 0.6144], ["O", 0.8286, 0.0315, 0.1699], ["O", 0.5361, 0.358, 0.2555], ["O", 0.8168, 0.0994, 0.3918], ["Dy", 0.443, 0.9856, 0.1212], ["Dy", 0.7282, 0.9493, 0.7531], ["O", 0.5555, 0.2168, 0.4931], ["O", 0.198, 0.7294, 0.9856], ["O", 0.5322, 0.6847, 0.4977], ["Dy", 0.6949, 0.9515, 0.3261], ["Dy", 0.3827, 0.9544, 0.844], ["Dy", 0.5878, 0.481, 0.8689], ["O", 0.3914, 0.1151, 0.7358], ["O", 0.4388, 0.6473, 0.2476], ["Dy", 0.0848, 0.0395, 0.8603], ["O", 0.2026, 0.977, 0.7387], ["Dy", 0.8656, 0.6832, 0.2225], ["Dy", 0.689, 0.1515, 0.0618], ["O", 0.0292, 0.744, 0.6839], ["Dy", 0.1972, 0.9962, 0.3761], ["O", 0.9811, 0.8183, 0.166], ["Dy", 0.5221, 0.7341, 0.676], ["Dy", 0.6884, 0.6178, 0.4267], ["O", 0.2651, 0.6572, 0.5252], ["Dy", 0.9376, 0.4489, 0.4741], ["Dy", 0.4338, 0.7981, 0.3751], ["Hf", 0.9259, 0.7893, 0.539], ["Dy", 0.7056, 0.2605, 0.377], ["Dy", 0.1703, 0.286, 0.4049], ["Dy", 0.4382, 0.206, 0.3241], ["O", 0.3262, 0.0663, 0.2443], ["O", 0.2434, 0.8297, 0.2768], ["O", 0.7936, 0.2547, 0.2071], ["O", 0.3489, 0.7835, 0.7583], ["Dy", 0.2057, 0.8152, 0.625], ["O", 0.4989, 0.1044, 0.986], ["O", 0.8701, 0.5088, 0.1277], ["Dy", 0.8788, 0.4326, 0.9507], ["O", 0.6841, 0.616, 0.2366], ["O", 0.0732, 0.8363, 0.4634], ["O", 0.9946, 0.5839, 0.3401], ["O", 0.0508, 0.2955, 0.0448], ["Dy", 0.1673, 0.671, 0.3581], ["O", 0.5497, 0.314, 0.7942], ["O", 0.0528, 0.5202, 0.9919], ["O", 0.1337, 0.4164, 0.5317], ["O", 0.2807, 0.3031, 0.2543], ["Hf", 0.8624, 0.907, 0.0521], ["O", 0.9997, 0.3203, 0.3159], ["O", 0.0316, 0.1547, 0.7177], ["Dy", 0.2813, 0.5064, 0.6501], ["O", 0.7669, 0.0122, 0.9371], ["O", 0.2069, 0.1871, 0.8942], ["O", 0.8013, 0.7825, 0.3896], ["O", 0.717, 0.7497, 0.7191], ["O", 0.999, 0.8858, 0.9417]]}, "run_times": ["r²SCAN and HSE06 on the channel's crystal in our DFT code (8 atoms): 15 s on 16 vCPUs (AMD EPYC).", "melt, quench and vibrations of the glass with PET-MAD, 6 runs (97 atoms): 1,335 to 1,439 s each on 4 vCPUs (AMD EPYC).", "r²SCAN relaxation of the glass in our DFT code, 6 runs (97 atoms): 155 to 1,156 s each on 16 vCPUs (AMD EPYC, Intel Xeon).", "levels of the glass in our DFT code, once with HSE06 and twice with dielectric-dependent PBE0, 6 runs (97 atoms): 269 to 826 s each on 16 vCPUs (AMD EPYC, Intel Xeon).", "melt and quench of the insulator on the channel with PET-MAD, 10 runs (212 atoms): 507 to 1,205 s each on 16 vCPUs (AMD EPYC, Intel Xeon).", "r²SCAN relaxation of the stack in our DFT code, 10 runs (212 atoms): 209 to 507 s each on 16 vCPUs (AMD EPYC, Intel Xeon)."]}